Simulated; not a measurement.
{"material": "amorphous Al₄₅Si₄₂La₁₃ oxynitride with 33% N", "family": "silicate, aluminate and oxynitride glasses", "design": {"Al": 45, "Mg": 0, "Sr": 0, "La": 13, "Y": 0, "Sc": 0, "Ta": 0, "Ti": 0, "nitrogen": 33}, "nominal_atomic_percent": {"Al": 18.23, "Si": 17.02, "La": 5.27, "O": 39.85, "N": 19.63}, "method": "A learned potential (a NEP fitted to r²SCAN) cooled 16 melts of about 401 atoms from 3719 K at 7 K/ps in LAMMPS. Anions were kept from pairing in the melts, and any percentage of N in the name is of the anions. The densities and neighbours are the potential's, at 300 K, over the 16 that stayed amorphous. The mean coordination counts the anions around a cation, which lie within 2.4 Å of Al, 3.2 Å of La and 2.1 Å of Si, or 0.1 Å more for nitrogen. The neighbours are counted in the same way. The rest are means over small cells, which the potential quenched faster. r²SCAN in the DFT code relaxed the atoms without spin, in a cell whose volume the potential had set, and HSE06 was run on the result. A gap lies between a cell's highest filled and lowest empty levels at Γ, so tail and defect states count. The formation energy is from the elements' crystals and O₂ and N₂ molecules, with no correction. The quench is many orders of magnitude faster than any real melt's, and the glass has no hydrogen or pores, so a deposited film may be denser or lighter. This composition may crystallise, unmix or lose nitrogen when it is really melted.", "check_against_measurements": {"summary": "This method's density was compared with 56 measurements on bulk silicate, aluminate and oxynitride glasses, of which 23 were new after the potential's last refit. It was 4% low on average and 11% low at worst, in the only glass with Ta, and a change between two glasses was off by 3.7% (root mean square). Only one glass had Ti, and every one with nitrogen also had Mg, Sr, Sc, Y or La. The number density is the same quantity over the known mean mass, so it has the same errors. No deposited film was compared, and nor was any gap, formation energy or coordination number.", "properties": {"density": {"bar": "met", "least_change_taken_as_resolved": "8%"}, "number density": {"bar": "met", "least_change_taken_as_resolved": "8%"}}}, "density_g_per_cm3": {"mean": 3.459, "standard_error": 0.009}, "atoms_per_nm3": {"mean": 79.686, "standard_error": 0.192}, "mean_coordination": {"mean": 4.535, "standard_error": 0.011}, "formation_energy_ev_per_atom": {"mean": -2.452, "standard_error": 0.011}, "r2scan_gap_ev": {"mean": 3.287, "standard_error": 0.134}, "hse06_gap_ev": {"mean": 4.286, "standard_error": 0.15}, "each_glass_density_g_per_cm3": [3.486, 3.479, 3.493, 3.478, 3.409, 3.517, 3.45, 3.391, 3.449, 3.408, 3.483, 3.47, 3.465, 3.466, 3.422, 3.482], "neighbours": {"Al": {"O": {"number": 2.856, "distance_angstrom": 1.818}, "N": {"number": 1.356, "distance_angstrom": 1.893}}, "La": {"O": {"number": 5.574, "distance_angstrom": 2.605}, "N": {"number": 1.79, "distance_angstrom": 2.753}}, "Si": {"O": {"number": 2.006, "distance_angstrom": 1.655}, "N": {"number": 1.998, "distance_angstrom": 1.727}}}, "small_cells": {"asked": 6, "relaxed": 6, "with_hse06": 6, "whose_relaxation_ended_early": 0, "with_crystalline_order": 0}, "run_times": ["a learned potential's quench at 7 K/ps in LAMMPS, 4 melts to a run, 4 runs (400 to 402 atoms): 3,031 to 3,490 s each on 4 vCPUs (Intel Xeon).", "a learned potential's quench of 6 small cells in LAMMPS (79 atoms): 209 s on 4 vCPUs (AMD EPYC).", "r²SCAN relaxation, 6 runs (79 to 81 atoms): 18 to 94 s each on 16 vCPUs (AMD EPYC).", "r²SCAN single point, 6 runs (79 to 81 atoms): 7 to 16 s each on 16 vCPUs (AMD EPYC, Intel Xeon).", "HSE06 single point, 6 runs (79 to 81 atoms): 17 to 24 s each on 16 vCPUs (AMD EPYC, Intel Xeon)."]}